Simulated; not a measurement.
{"title": "A matched pair for the selective deposition of TaN: Ta(NtBu)(NMe₂)₃, with aniline as the inhibitor, on Cu(111) and on SiO₂", "precursor": "Ta(NtBu)(NMe₂)₃ [(tert-butylimido)tris(dimethylamido)tantalum]", "inhibitor": "aniline", "co-reactant": "NH₃ [ammonia]", "series": ["Selective deposition: Ta(NtBu)(NMe₂)₃ [(tert-butylimido)tris(dimethylamido)tantalum], after aniline, on two surfaces. The first is each member in turn, and the second is amorphous SiO₂ with 4.1 OH per nm²", "Selective deposition: each precursor, after aniline, on two surfaces. The first is bare Cu(111), and the second is amorphous SiO₂ with 4.1 OH per nm²"], "method": "Plane-wave PAW DFT, on periodic slabs. Learned potentials quenched any glass and proposed the poses and paths, and r²SCAN+rVV10 refined the lowest, so it gives the structures, bond lengths and charges. The other functionals' energies are single points on those structures, with hybrids only where the slab has a gap. A lower pose or path may exist, and only a few sorts of first reaction were searched. On a layer those were up to three sorts at what is left of the surface, and one attack on the inhibitor.", "known_errors": "Such calculations failed our test of whether they predict a measured selectivity. A kinetic rule, which we fixed beforehand, turned their energies into a call of growth on one surface, on the other, or with no selectivity. It was right for 22 of 50 published cases (44%), where always saying “no selectivity” is right for 25. Of the 25 selective cases it got 6 and had 3 backwards, and it called 9 of the other 25 selective. Where all the functionals agreed it was right for 19 of 38. On 24 further cases it got 11, as does that same guess. This tests the slabs, the energies and that rule together, and says nothing of any one energy's accuracy. The simpler comparisons of rates that are given here weren't tested themselves, and neither they nor the methods' agreement should be read as a forecast of whether or where a film grows. Each surface is one small, ideal patch, which is taken to stay as it is. A rate is that of the most reactive site that was found, however scarce, so a face with few such sites can seem as reactive as one with many. Steps, grain boundaries, dirt, later reactions, the precursor's decomposition in the gas and the growth of nuclei are left out, so a ratio of first steps' rates isn't a film's selectivity. This method's transition states missed our check against measurements: r²SCAN+rVV10 put 18 of 19, mostly of small molecules on silicon and metals, lower against the gas than experiments do, and was off by 0.38 eV on average (76% of their mean size, or 3.7 decades in a rate at 250 °C), and rev-vdW-DF2 by 0.30 eV (59%). A second check judged r²SCAN+rVV10's mean errors by pass marks that we fixed beforehand. Its measurements are mostly of small molecules, and its desorptions mostly of weakly bound ones, near 200 K. The 55 free-energy barriers to desorption from metals were 22% off, mostly too high, which passes, but is no better than guessing one value for all (rev-vdW-DF2 was 30% off, mostly too low, and misses). Without Au and Ag r²SCAN+rVV10's error is 32%, which would miss. The 31 on bare oxides and graphite were 18% off, which passes (rev-vdW-DF2 was 29% off, and misses). The 20 prefactors of desorption were 1.5 decades off, mostly too high, which only just passes, but is no better than guessing one value for all. The 16 free-energy barriers to a first reaction on metals were 26% off, mostly too low, which misses (rev-vdW-DF2 was 26% off, mostly too low, and misses). The 14 free-energy barriers to a layer's decomposition on metals were 51% off, mostly too high, which misses, and is no better than guessing one value for all (rev-vdW-DF2 was 50% off, and misses). The worst was four times too high, in a perfect layer that left its fragments no free site, and 3 more layers gave no value. The 10 chances that a precursor reacts at a collision were 4.2 decades off, too high in 8, which misses, and is no better than guessing one value for all (rev-vdW-DF2 was 4.0 decades off, too high in 8, and misses). About half of those references are our estimates from the dose that saturates a face, whereas the calculation is for its best site. The 12 chances that H₂ or CH₄ reacts at a collision with a metal were 1.6 decades off, too high in 12, which passes (rev-vdW-DF2 was 1.0 decades off, too high in 10, and passes). The 43 full layers' densities were 27% off, which misses. On metals the outcome was right for 42 of 43 molecules that react on heating, and 18 of 27 that leave whole, which misses. Another 5 of its slowest cases hadn't ended. No rate was checked for a precursor of Mo, Ru or Hf, on a native oxide, or for any precursor on a layer. The SiO₂ slab isn't in its lowest form. The values here count from the slab as it was prepared, unless they say otherwise.", "definitions": "Energies are electronic ones, in eV, with no zero-point term. A binding energy, a top and a reaction energy count from the surface and the molecule apart, and are negative where they lie lower. A reaction's top is its highest saddle, or what stands in for one, and its products may lie higher still. Its barrier is that top above the whole molecule's bound state, as it's given. No barrier was searched between that state and the gas or a path's start, so the desorption barrier is taken as the binding's size. A reaction's values are those of the site where its path was followed, and its product may lie lower at another. A table of the fastest reaction's rates takes each method's own fastest at each temperature. But on a layer each reaction's way in from the gas was followed too, and gives the top where it's the harder step. A layer's loss counts from the intact layer, with any co-reactant apart. It's that of one of the better-held molecules, so a weaker one may go sooner, and the last ones later. A method that has no value for it is given r²SCAN+rVV10's in the fates. Those and the uptakes are a freshly dosed layer's, before any co-reactant. A star marks what is bound to the surface, and ·H a molecule or ligand that has taken up a hydrogen.", "rates": {"about": "Rates are by transition-state theory, from each named method's energies on r²SCAN+rVV10's structures, with a value for each temperature. The spread is the range of the methods' logarithms. rev-vdW-DF2 and optB88-vdW are close kin, so their agreement shows little. Gases are ideal, with their translation, rigid rotation, symmetry number and spin. Calculated vibrations are r²SCAN+rVV10's harmonic ones, of the whole molecule and of the surface's light atoms that it engages. A small imaginary one counts as real, and any under 50 cm⁻¹ is raised to that. Estimated vibrations come from a rule of ours, which turns a gas's rigid motions into soft vibrations and is fitted to calculated ones, so their prefactors are only typical ones. On 919 calculated states, most of them outside that fit, it misses the free energy's thermal part by 12% on average (about 13-fold in a rate at 280 °C), and by far more with bulky ligands, so it's shifted to match a like calculated state where there is one. For a bulky precursor that is bonded or reacting on an insulator's layer, that shift instead comes from fits of ours to how tightly its structure is held, made on about 4,000 calculated states. With each face left out in turn, they miss those states' thermal part by 5% on average (about threefold in a rate at 250 °C). They're less sure in the most crowded states, and at a top that is no saddle. On a conductor's layer the same fits are used, and are less sure, since they were made on insulators. They're corrected there by half of their mean miss on the clean face, for that precursor or else for others. Every site is taken to cover 0.2 nm², to match the calculated one, to ignore its neighbours and to trap each molecule that strikes it while it's empty. Desorption follows from that by detailed balance. “At once” marks a constant over kT/h, about 10¹³ s⁻¹, where this theory fails and no spread is given. A reaction's rate is how fast an unreacted site is converted for good, if that were its only reaction. A product can fall back until its by-product leaves, or until a further step uses it up, which is assumed to take a second. Only the time that a site spends unreacted is counted, so a rate can exceed that step's. A reaction with no barrier, whose product lies below the bound molecule, is taken straight from the gas, with no wait as that molecule, so its rate is an upper limit. A layer's group that leaves as a molecule counts as lost only once it's in the gas. An H atom that splits off an arriving molecule on a metal is assumed not to return. The rate includes the wait for a molecule, so it can't exceed the collisions, and methods that all reach that limit may still differ on the barrier. Tunnelling, other conformers and a weakly bound molecule's free gliding are left out, so the spread isn't the whole error. These are single steps on an ideal face, and not rates of growth.", "celsius": [150, 250, 350], "pressures_Pa": {"precursor": 10, "inhibitor": 100, "co-reactant": 100}}, "surfaces": {"Cu(111)": {"is": "bare Cu(111)", "work_function_eV": {"r²SCAN+rVV10": 4.94}}, "SiO₂": {"is": "amorphous SiO₂ with 4.1 OH per nm²", "note": "This is one patch of 1.5 nm² of one glass, whose sites differ from each other and from other patches'. It has strained small rings, and hollows about 5 Å deep.", "slab's_band_edges_from_the_vacuum_eV": {"r²SCAN+rVV10": {"highest_filled": -8.15, "lowest_empty": -1.93}, "HSE06-D3(BJ)": {"highest_filled": -9.09, "lowest_empty": -1.75}}}}, "precursor_on_the_clean_surfaces": {"Cu(111)": {"cell": "1.48 nm², 108 atoms before the gas, 3×3 k-points and 510 eV", "whole_molecule": {"held_by": "2 bonds between its N and the face's Cu and 4 bonds between its Ta and the face's Cu", "shortest_distances_Å": {"its N to the face's Cu": 2.03, "its Ta to the face's Cu": 2.85}, "its_most_stretched_bond": "Ta–N, by 12%", "bader_charge_of_the_bound_molecule_e": 0.03, "binding_energy_eV": {"r²SCAN+rVV10": -2.03, "optB88-vdW": -1.61}, "vibrations": "calculated", "desorption": {"log10_prefactor_per_second_at_250_C": 22.7, "log10_rate_constant_per_second": {"r²SCAN+rVV10": [-0.5, 4.0, 7.0], "rev-vdW-DF2": [6.9, 10.0, 12.0], "optB88-vdW": [4.4, 7.9, 10.3], "spread": [7.4, 6.0, 5.0]}}}, "fastest_reaction_by_r²SCAN+rVV10_at_250_C": {"equation": "Ta(NtBu)(NMe₂)₃ → C₁₀H₂₆N₄Ta* + H*, by C–H scission", "doubts": ["Some of these results are doubtful; see the notes after them."], "sort": "scission of one of its C–H bonds", "lengths_at_its_top_Å": {"C–H, parting": 1.56}, "bader_charge_of_the_gas's_atoms_at_its_end_e": -0.35, "reaction_energy_eV": {"r²SCAN+rVV10": -1.63, "rev-vdW-DF2": -0.84, "optB88-vdW": -0.92, "spread": "0.79 eV (48%)"}, "vibrations": "calculated", "log10_prefactor_per_second_at_250_C": 14.1, "notes_on_the_results": {"doubts": ["By r²SCAN+rVV10 at 250 °C its H could return within a second, so its rate holds only if that H is carried off.", "Its reaction energy is that of a lower form of the product, to which no way was calculated."]}}, "other_reactions": [{"equation": "Ta(NtBu)(NMe₂)₃ → Ta(NtBu)(NMe₂)₂* + NMe₂*", "doubts": ["Some of these results are doubtful; see the notes after them."], "r²SCAN+rVV10": {"reaction_energy_eV": -1.89}, "notes_on_the_results": {"doubts": ["At 250 °C its product mostly falls back.", "Its reaction energy is that of a lower form of the product, to which no way was calculated."]}}]}, "SiO₂": {"cell": "1.45 nm², 101 atoms before the gas, 1×1 k-points and 540 eV", "whole_molecule": {"held_by": "1 hydrogen bond between its N and the face's H", "shortest_distances_Å": {"its N to the face's H": 1.63}, "its_most_stretched_bond": "Ta–N, by 3%", "bader_charge_of_the_bound_molecule_e": 0.14, "binding_energy_eV": {"r²SCAN+rVV10": -1.41, "rev-vdW-DF2": -1.31, "optB88-vdW": -1.71, "HSE06-D3(BJ)": -1.52, "ωB97M-V": -1.38, "spread": "0.40 eV (28%)"}, "vibrations": "calculated", "desorption": {"log10_prefactor_per_second_at_250_C": 20.2, "log10_rate_constant_per_second": {"r²SCAN+rVV10": [4.3, 7.4, 9.4], "rev-vdW-DF2": [5.4, 8.3, 10.2], "optB88-vdW": [0.7, 4.4, 6.9], "HSE06-D3(BJ)": [2.9, 6.3, 8.5], "ωB97M-V": [4.6, 7.6, 9.6], "spread": [4.7, 3.9, 3.3]}}}, "fastest_reaction_by_r²SCAN+rVV10_at_250_C": {"equation": "O–H* + Ta(NtBu)(NMe₂)₃ → O–Ta(NtBu)(NMe₂)₂* + HNMe₂", "doubts": ["Some of these results are doubtful; see the notes after them."], "sort": "exchange of its NMe₂ with the face's O–H", "lengths_at_its_top_Å": {"O–H, parting": 1.55, "H–N, forming": 1.07, "Ta–O, forming": 3.28}, "reaction_energy_with_the_by_product_in_the_gas_eV": {"r²SCAN+rVV10": -1.34, "rev-vdW-DF2": -1.25, "optB88-vdW": -1.52, "HSE06-D3(BJ)": -1.52, "ωB97M-V": -1.43, "spread": "0.27 eV (20%)"}, "the_same_with_the_product_settled_to_a_lower_form_which_the_rates_do_not_use_eV": {"r²SCAN+rVV10": -1.51, "rev-vdW-DF2": -1.41, "optB88-vdW": -1.68, "HSE06-D3(BJ)": -1.66, "ωB97M-V": -1.52, "spread": "0.27 eV (18%)"}, "desorption_barrier_of_the_by_product_eV": {"r²SCAN+rVV10": 0.79, "rev-vdW-DF2": 0.67, "optB88-vdW": 0.79, "HSE06-D3(BJ)": 0.67, "ωB97M-V": 0.8, "spread": "0.13 eV (16%)"}, "vibrations": "calculated", "log10_prefactor_per_second_at_250_C": 12.2, "notes_on_the_results": {"doubts": ["Another proposed path, which might be lower, came to nothing in DFT.", "Its saddle is very loose, or another motion's."]}}, "other_reactions": [{"equation": "O–H* + Ta(NtBu)(NMe₂)₃ → O–Ta(NHtBu)(NMe₂)₃*", "r²SCAN+rVV10": {"reaction_energy_eV": -2.49}, "notes_on_the_results": {"doubts": ["No barrier was found."]}}]}}, "inhibitor_on_the_clean_surfaces": {"Cu(111)": {"cell": "0.88 nm², 64 atoms before the gas, 4×4 k-points and 510 eV", "whole_molecule": {"held_by": "1 bond between its N and the face's Cu", "shortest_distances_Å": {"its N to the face's Cu": 2.21}, "bader_charge_of_the_bound_molecule_e": 0.06, "binding_energy_eV": {"rev-vdW-DF2": -0.86, "optB88-vdW": -0.96}, "vibrations": "calculated", "desorption": {"log10_prefactor_per_second_at_250_C": 17.2, "log10_rate_constant_per_second": {"r²SCAN+rVV10": [4.3, 6.8, 8.4], "rev-vdW-DF2": [8.1, 9.8, 11.0], "optB88-vdW": [6.9, 8.9, 10.2], "spread": [3.8, 3.0, 2.6]}}}, "fastest_reaction_by_r²SCAN+rVV10_at_250_C": {"equation": "aniline → NHPh* + H*, by N–H scission", "doubts": ["Some of these results are doubtful; see the notes after them."], "sort": "scission of its N–H bond", "lengths_at_its_top_Å": {"N–H, parting": 1.62}, "bader_charge_of_the_gas's_atoms_at_its_end_e": -0.78, "reaction_energy_eV": {"r²SCAN+rVV10": -0.78, "rev-vdW-DF2": -0.26, "optB88-vdW": -0.29, "spread": "0.52 eV (67%)"}, "vibrations": "calculated", "log10_prefactor_per_second_at_250_C": 12.5, "notes_on_the_results": {"doubts": ["By r²SCAN+rVV10 at 250 °C its H could return within a second, so its rate holds only if that H is carried off.", "Its reaction energy is that of a lower form of the product, to which no way was calculated."]}}, "other_reactions": [{"equation": "aniline → C₆H₆N* + H*, by C–H scission", "r²SCAN+rVV10": {"reaction_energy_eV": -0.48}}]}, "SiO₂": {"cell": "1.45 nm², 101 atoms before the gas, 1×1 k-points and 540 eV", "whole_molecule": {"held_by": "1 hydrogen bond between its N and the face's H", "shortest_distances_Å": {"its N to the face's H": 1.73}, "bader_charge_of_the_bound_molecule_e": 0.11, "binding_energy_eV": {"r²SCAN+rVV10": -1.13, "rev-vdW-DF2": -1.03, "optB88-vdW": -1.3, "HSE06-D3(BJ)": -1.16, "ωB97M-V": -1.17, "spread": "0.27 eV (24%)"}, "vibrations": "calculated", "desorption": {"log10_prefactor_per_second_at_250_C": 17.4, "log10_rate_constant_per_second": {"r²SCAN+rVV10": [5.1, 7.5, 9.0], "rev-vdW-DF2": [6.3, 8.5, 9.9], "optB88-vdW": [3.1, 5.8, 7.7], "HSE06-D3(BJ)": [4.7, 7.2, 8.8], "ωB97M-V": [4.7, 7.1, 8.7], "spread": [3.2, 2.7, 2.2]}}}, "fastest_reaction_by_r²SCAN+rVV10_at_250_C": {"equation": "OH* + aniline → NHPh* + H₂O", "doubts": ["Some of these results are doubtful; see the notes after them."], "sort": "condensation of its N–H with the face's O–H group", "lengths_at_its_top_Å": {"N–H, parting": 1.34, "O–H, parting": 1.34, "Si–N, forming": 1.85}, "desorption_barrier_of_the_by_product_eV": {"r²SCAN+rVV10": 0.5, "rev-vdW-DF2": 0.38, "optB88-vdW": 0.46, "HSE06-D3(BJ)": 0.39, "ωB97M-V": 0.47, "spread": "0.12 eV (24%)"}, "vibrations": "calculated", "log10_prefactor_per_second_at_250_C": 11.8, "notes_on_the_results": {"doubts": ["An approximate top stands in for its transition state, so its rate is rough.", "Its top is a saddle that a separate search of ours found, and wasn't converged again here."]}}, "other_reactions": [{"equation": "aniline → NHPh* + H*, by N–H scission, opening one of the face's Si–O bonds", "r²SCAN+rVV10": {"reaction_energy_eV": -0.46}, "notes_on_the_results": {"doubts": ["At 250 °C its product mostly falls back."]}}]}}, "inhibitor_layers": {"Cu(111)": {"form": "a layer of C₆H₆N from aniline, held by N–Cu bonds (aniline → C₆H₆N* + ½ H₂)", "height_Å": 6.4, "bonds_to_the_face": {"N–Cu": {"for_each_molecule": 2.0, "mean_Å": 2.04}}, "share_of_the_face_hidden_from_above": 1.0, "widest_opening_from_above_Å": 0.1, "widest_opening_with_one_missing_Å": 1.8, "energy_of_adding_the_first_eV": {"r²SCAN+rVV10": -0.46, "rev-vdW-DF2": -0.1, "optB88-vdW": -0.18, "spread": "0.36 eV (78%)"}, "loss_by_NH₃": {"equation": "C₆H₆N* + NH₃ → aniline + NH₂*", "doubts": ["Some of these results are doubtful; see the notes after them."], "reaction_energy_with_the_by_product_in_the_gas_eV": {"r²SCAN+rVV10": 0.38, "rev-vdW-DF2": 0.26, "optB88-vdW": 0.44, "spread": "0.18 eV (47%)"}, "vibrations": "calculated", "log10_rate_per_molecule_per_second": {"r²SCAN+rVV10": [-4.9, -3.5, -2.5], "rev-vdW-DF2": [-5.3, -3.8, -2.7], "optB88-vdW": [-4.9, -3.4, -2.4], "spread": [0.4, 0.4, 0.3]}, "notes_on_the_results": {"doubts": ["The layer is crowded, in that its weakest molecule gains 0.6 eV less than a lone one in r²SCAN+rVV10. Any one molecule's loss can relieve that, so a fast loss may only thin the layer."]}}, "notes_on_the_results": {"doubts": ["At 200 °C, with the inhibitor at 100 Pa and what it gives off at 0.1 Pa, this layer's free energy is about 1.2 eV a cell above that of the clean face, by r²SCAN+rVV10 and a lone molecule's thermal terms. So it would fill only with more of the inhibitor, or less of that gas."]}}, "SiO₂": {"form": "a layer of C₆H₆N from aniline, held by N–Si bonds, in place of some of the face's OH (aniline + OH* → C₆H₆N* + H₂O)", "molecules_in_the_cell": 5, "molecules_per_nm2": 3.4, "height_Å": 3.9, "bonds_to_the_face": {"N–Si": {"mean_Å": 1.7}}, "hydrogen_bonds": {"the face's O–H to its N": {"for_each_molecule": 0.2, "mean_Å": 1.78}, "its N–H to the face's O": {"for_each_molecule": 0.2, "mean_Å": 2.17}}, "share_of_the_face_hidden_from_above": 0.81, "widest_opening_from_above_Å": 3.2, "widest_opening_with_one_missing_Å": 4.3, "energy_of_adding_the_first_eV": {"r²SCAN+rVV10": 0.11, "rev-vdW-DF2": 0.12, "optB88-vdW": -0.07, "HSE06-D3(BJ)": -0.05, "ωB97M-V": 0.0, "spread": "0.19 eV (173%)"}, "notes_on_the_results": {"doubts": ["By r²SCAN+rVV10 this form wouldn't be taken up in 100 s at 100 Pa and then stay for a second, between 100 and 300 °C, so the layer may not form.", "At 200 °C, with the inhibitor at 100 Pa and what it gives off at 0.1 Pa, this layer's free energy is about 0.4 eV a cell above that of a layer of 1 molecule, by r²SCAN+rVV10 and a lone molecule's thermal terms. So it would fill only with more of the inhibitor, or less of that gas."]}}}, "precursor_on_a_full_layer": {"Cu(111)": {"note": "These take the layer as given, though r²SCAN+rVV10 doesn't show it to stay at 350 °C.", "cell": "1.48 nm², with 212 atoms in the slab and its layer, 2×2 k-points and a cutoff of 510 eV", "not_searched": ["The products of scission of its Ta–NMe₂ bond didn't keep their bonds as DFT relaxed them."], "whole_molecule": {"held_by": "no bond or hydrogen bond, going by distances", "shortest_distances_Å": {"its H to an inhibitor's H": 2.14}, "height_of_its_Ta_above_the_undisturbed_layer's_highest_heavy_atom_Å": 4.1, "bader_charge_of_the_bound_molecule_e": 0.01, "binding_energy_eV": {"r²SCAN+rVV10": -0.69, "rev-vdW-DF2": -0.62, "optB88-vdW": -0.93, "spread": "0.31 eV (45%)"}, "vibrations": "estimated", "desorption": {"log10_rate_constant_per_second": {"r²SCAN+rVV10": [12.8, "at once", "at once"], "rev-vdW-DF2": ["at once", "at once", "at once"], "optB88-vdW": [10.0, 11.9, "at once"]}}}}, "SiO₂": "It wasn't calculated, since this layer isn't shown to stay at any of these temperatures, by any of the methods."}, "precursor_on_a_layer_with_one_molecule_missing": {"Cu(111)": {"note": "These take the layer as given, though r²SCAN+rVV10 doesn't show it to stay at 350 °C.", "cell": "1.48 nm², with 199 atoms in the slab and its layer, 2×2 k-points and a cutoff of 510 eV", "whole_molecule": {"held_by": "no bond or hydrogen bond, going by distances", "shortest_distances_Å": {"its H to an inhibitor's H": 2.15}, "height_of_its_Ta_above_the_undisturbed_layer's_highest_heavy_atom_Å": 4.1, "bader_charge_of_the_bound_molecule_e": 0.0, "binding_energy_eV": {"r²SCAN+rVV10": -0.7, "rev-vdW-DF2": -0.61, "optB88-vdW": -0.92, "spread": "0.31 eV (44%)"}, "vibrations": "estimated", "desorption": {"log10_rate_constant_per_second": {"r²SCAN+rVV10": [12.7, "at once", "at once"], "rev-vdW-DF2": ["at once", "at once", "at once"], "optB88-vdW": [10.1, 12.0, "at once"]}}}, "other_reactions": [{"equation": "Ta(NtBu)(NMe₂)₃ → C₁₀H₂₆N₄Ta* + H*, by C–H scission", "doubts": ["Some of these results are doubtful; see the notes after them."], "r²SCAN+rVV10": {"reaction_energy_eV": 0.2}, "notes_on_the_results": {"doubts": ["Its product has a TaC₁₀H₂₆N₄ with no bond to the face or the layer. Whether that would stay wasn't calculated."]}}]}, "SiO₂": "It wasn't calculated, since this layer isn't shown to stay at any of these temperatures, by any of the methods."}, "comparison": {"about": "These are calculated steps on ideal slabs, and no forecast of whether or where a film grows, even where the methods agree. A rule that we built on such steps called 22 of 50 published cases of selective deposition rightly (44%), where always saying “no selectivity” gets 25. What follows comes from the same states as the rates above. The precursor's uptake is how often an empty site gains it for at least a second. Where the bound molecule stays that long, every collision is assumed to count, less any that a calculated saddle before that state turns back. Otherwise it's the collisions times the chance of its likeliest reaction that leaves its central atom there. It has a range where a product can fall back or carry that atom off, or where the whole molecule, if it ignored its neighbours, would fill most sites but leaves within a second, as the further step that uses that state up takes a second or no time. Where r²SCAN+rVV10 has a by-product leave within that second, its calculated exit is the further step, and gives no range. By our own criterion the inhibitor stays where a lone molecule takes the layer's form within 100 s at 100 Pa, and then can't return to the gas within a second. A form that loses an H to a metal, or an acidic one to a bare metallic nitride's N or a metal's adsorbed O (whose hop to the metal is assumed), stays instead unless it's over 0.2 eV uphill in free energy, with that H adsorbed or gone as H₂ at 0.1 Pa, and always where we lack the H's energy. The layer is then taken to be complete, unless heat removes one of its molecules, or takes one over the top of a scission on a metal (other than a β hydrogen's), within a second, which may only thin it, and the precursor then has no rate. Nor has it where a form that wouldn't last crosses such a top, or loses one of two fragments other than H, sooner than it returns to the gas. Otherwise, where no form stays the surface is taken to be clean, though a few molecules may still break there, and where only another form does, whose layer wasn't calculated, the precursor has no rate. A layer is full by our own cut-off on what a further molecule gains, and a missing molecule's site is as it was before the inhibitor came. Further bonds, cross-links and reactions of a molecule's leftover ligands are left out, and only a few sorts of loss were searched. A form that has given off a by-product is assumed not to return, though on a hydroxylated oxide it might, by taking a neighbouring OH's proton.", "the_inhibitor's_fate": {"Cu(111)": {"note": "These leave out its decomposition, which has no calculated rate.", "r²SCAN+rVV10": ["stays but may not fill its layer", "stays only if its by-product can't return", "doesn't stay"], "rev-vdW-DF2": ["doesn't stay", "doesn't stay", "doesn't stay"], "optB88-vdW": ["doesn't stay", "doesn't stay", "doesn't stay"]}, "SiO₂": {"r²SCAN+rVV10": ["reacts too slowly to stay", "reacts too slowly to stay", "reacts too slowly to stay"], "rev-vdW-DF2": ["reacts too slowly to stay", "reacts too slowly to stay", "reacts too slowly to stay"], "optB88-vdW": ["reacts too slowly to stay", "reacts too slowly to stay", "reacts too slowly to stay"], "HSE06-D3(BJ)": ["reacts too slowly to stay", "reacts too slowly to stay", "reacts too slowly to stay"], "ωB97M-V": ["reacts too slowly to stay", "reacts too slowly to stay", "reacts too slowly to stay"]}}, "log10_of_the_precursor's_uptake_on_Cu(111)_over_that_on_SiO₂": {"without the inhibitor": {"r²SCAN+rVV10": [0.0, 0.0, -0.2], "rev-vdW-DF2": ["-2.6 to -1.0", "-3.8 to -2.5", -4.4], "optB88-vdW": [-0.7, "-2.2 to -0.7", "-3.2 to -2.0"], "spread": [2.6, 3.8, 4.2]}}, "at_250_C": {"the inhibitor": "By r²SCAN+rVV10, on Cu(111) the inhibitor stays only if its by-product can't return, and on SiO₂ it reacts too slowly to stay. On Cu(111) the layer's form lasts only if the H that it loses is carried off. On Cu(111) the full layer's free energy is about 1.7 eV a cell above that of the clean face, with its by-product at 0.1 Pa, so it may not fill. On Cu(111) no rate is given for the layer's loss by heat. On SiO₂ the inhibitor would react in about 10^4.9 s, so a longer dose or a slightly lower barrier would leave some of it. On SiO₂ the inhibitor's own barrier is rough, as its top is no saddle. By rev-vdW-DF2 and optB88-vdW, on Cu(111) it doesn't stay.", "without the inhibitor": "By r²SCAN+rVV10, on Cu(111) the precursor is taken up by reacting (Ta(NtBu)(NMe₂)₃ → C₁₀H₂₆N₄Ta* + H*, by C–H scission), at about 10^4 s⁻¹. On Cu(111) that holds only if the H that it loses doesn't return. On SiO₂ the precursor is taken up by reacting (O–H* + Ta(NtBu)(NMe₂)₃ → O–Ta(NtBu)(NMe₂)₂* + HNMe₂), at about 10^4 s⁻¹. Its calculated uptake is within tenfold on the two by r²SCAN+rVV10, but at least tenfold faster on SiO₂ by rev-vdW-DF2, but left undecided between the two by optB88-vdW. It's over 1 s⁻¹ on both by all 3 methods."}}, "run_times": {"about": "Measured hours of all the calculations that this pair draws on, most of which other records share. A card is a GPU.", "programs": ["dft", "dft", "PET-MAD-S 1.6.0", "dft-python", "simple-dftd3 1.7"], "r²SCAN+rVV10": {"core_hours": 3274.96}, "rev-vdW-DF2": {"core_hours": 265.99}, "optB88-vdW": {"core_hours": 348.8}, "HSE06-D3(BJ)": {"core_hours": 29.64, "card_hours": 0.09}, "ωB97M-V": {"core_hours": 84.13, "card_hours": 0.17}, "searches, and other runs": {"core_hours": 961.95, "card_hours": 0.29}}}